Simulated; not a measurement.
{"formula": "PrY3S6", "space_group": "P2_1/m", "property": "band gap under pressure", "method": {"name": "r²SCAN, from cells of slightly less and more volume with the shape and atoms relaxed, at 0 K", "program": "our DFT code", "known_error": "In our tests of r²SCAN on nine mostly stiff crystals without moments, the gap's dE/d ln V was on average 1.0 eV from the measured one and its dE/dP 7 meV per GPa, though a soft crystal's error per GPa can be many times that; none of those tests used our PAW files with 4f in the core."}, "notes": ["With 4f held in the core, the band edges are those of the other electrons, and the real crystal may have a 4f level between them.", "The remaining notes are on the crystal's structure and ground state.", "Pr is calculated as trivalent, with its 4f electrons held in the core, so their moment and levels are left out. Its PAW file is pslibrary's, regenerated with an added f projector that was set by agreement with VASP.", "The gap in r²SCAN is typically 20 to 30% too narrow, by our tests."], "structure": {"cell": {"a": 11.099, "b": 4.003, "c": 11.377, "beta": 108.72}, "sites": [["Pr", "2e", 0.0493, 0.25, 0.1947], ["Y", "2e", 0.1616, 0.25, 0.5867], ["Y", "2e", 0.441, 0.25, 0.3325], ["Y", "2e", 0.6803, 0.25, 0.0023], ["S", "2e", 0.118, 0.25, 0.963], ["S", "2e", 0.3951, 0.25, 0.5586], ["S", "2e", 0.4774, 0.25, 0.1114], ["S", "2e", 0.7349, 0.25, 0.7723], ["S", "2e", 0.8038, 0.25, 0.2515], ["S", "2e", 0.9181, 0.25, 0.5937]], "relaxed_in": "r²SCAN", "starting_structure": "a calculated one from the Materials Project"}, "values": {"gap_slope_with_pressure_meV_per_GPa": -35.8, "gap_slope_with_log_volume_eV": 2.7, "least_direct_gap_slope_with_log_volume_eV": 2.7, "hydrostatic_bulk_modulus_GPa": 75.4}, "ground_state": {"method": "r²SCAN", "program": "our DFT code", "energy_above_hull_meV_per_atom": 0, "band_gap_eV": 1.37, "magnetic_order_without_4f_moments": "none"}, "notes_on_the_results": {"notes": ["With 2% less and more volume (steps of 0.02 in ln V), and the shape and atoms relaxed, the pressure changes by +1.57 and −1.44 GPa, which is a bulk modulus of 75.4 GPa. Each 1% of volume changes a by 0.37%, b by 0.36% and c by 0.26%, and the angles too.", "The r²SCAN gap changes by −55 meV when squeezed and by +53 meV when stretched, so dE/d ln V is 2.70 eV and dE/dP is −35.8 meV per GPa.", "The gap stays direct, so the least direct gap has nearly the same slope."]}, "run_times": {"this_property": ["Our DFT code, r²SCAN relaxation in a fixed cell, 7 runs (20 atoms, 84 k-points): from 12 s (1 step) to 37 s (5 steps) on 16 vCPUs (AMD EPYC), summing to 2.9 min.", "Our DFT code, r²SCAN single point with band energies, 3 runs (20 atoms, 20 k-points, bands at 32 k-points): 8 to 10 s each on 16 vCPUs (AMD EPYC), summing to 27 s.", "Together these used 53 vCPU-minutes."]}}